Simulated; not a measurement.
{"fragment": "CHC", "formula": "C2H", "face": "θ-CuAl₂(001)", "about": "Part of a network of reactions for the thermal atomic layer deposition of CuAl2 on itself. The slab was cut from the crystal at rev-vdW-DF2's lattice (a = 6.044, c = 4.870 Å), and is 7.1 Å thick, with its lowest 55% of atoms held and Al outermost. In rev-vdW-DF2 it had the lowest surface energy of 29 endings of 9 low-index faces that aren't polar, each in its smallest cell, at chemical potentials midway between those of the film's equilibria with its two neighbouring solids. In rev-vdW-DF2's tests of this slab with Cl, CO and an adatom, a finer k-mesh than the energies' moved an energy of adsorption by up to 0.07 eV (5.8%), a wider cell (where the site was the same) by 0.02 eV (1.8%), and more held layers by 0.10 eV (8.0%), where the percentages are of those energies' mean size. The film is taken to be this form of the crystal, though it may grow in another, or be amorphous.", "method": "Plane-wave PAW DFT. rev-vdW-DF2 made the structures and vibrations, from starts that learned potentials proposed, and r²SCAN+rVV10, optB88-vdW and RPBE are single points on those structures. optB88-vdW is close kin to rev-vdW-DF2, so their agreement shows little, and RPBE has no dispersion, so it binds large fragments too weakly. A star marks what is adsorbed. Each fragment is alone in its cell on a clean face, where a film that grows is crowded and rough. Energies are electronic, with no zero-point energy unless they say so. The slab is Al64Cu24, with its lowest 48 atoms held, in a cell of 1.46 nm² by 22.5 Å, with a dipole correction. Its k-mesh is 3×3 for structures and 3×3 for energies, which are extrapolated from a Gaussian smearing of 0.2 eV. Each energy had a search for lower electronic states. rev-vdW-DF2's also tested for a magnet, and the other methods have spin only where it found one. Free molecules and solids were relaxed in rev-vdW-DF2 too, in cells and meshes of their own, and each method has one cutoff for them and the slab. Atoms count as bonded within 1.22 times the sum of their covalent radii plus 0.1 Å, and hollows of different stacking aren't told apart. Wavenumbers are with the slab held still, so by the reduced mass the stretch of a bond to one of its atoms is too low, by up to about half where that atom is much the lighter.", "search": "The learned potential PET-MAD relaxed 40 starts, which were made by docking it at random sites. It then tried 16 changes to the lowest. Another learned potential relaxed 48 more starts. DFT relaxed 5 of the proposed structures.", "known_errors": ["Against 9 binding energies of H, O and small molecules on Ru, Rh and Ir, derived from measurements, the mean absolute error was 0.33 eV (29% of the mean size) in rev-vdW-DF2, 0.49 (43%) in r²SCAN+rVV10, 0.33 (29%) in optB88-vdW and 0.29 (25%) in RPBE. In rev-vdW-DF2, all of them were too strong. RPBE's error is mostly that of NH₃ and two alkanes, which it binds too weakly or not at all. In rev-vdW-DF2, 7 differences between them of over 0.2 eV (0.61 on average) were 25% off, and 100% had the right sign. So rev-vdW-DF2 missed our pass mark (0.2 eV and 25%, with differences under 50% off and 85% right in sign). Trends between faces are barely tested. No measured case had a halogen, a precursor or a large ligand, or was on Mo or a compound.", "A random 75 early fragments were searched again, about three times as hard and from another seed. In rev-vdW-DF2 that found a state over 0.1 eV lower (3% of a mean formation energy) in 6 of them, by at most 0.8 eV. The larger ones among them had had about 50 to 65 starts on PET-MAD, where later ones have 112."], "formation_energy_eV": {"reaction": "2 CH4(g) → CHC* + 3.5 H2(g)", "rev-vdW-DF2": 3.26, "r²SCAN+rVV10": 3.63, "optB88-vdW": 3.11, "RPBE": 3.73, "range": "0.62 eV, 18% of their mean size (0.52 eV without RPBE)", "signs": "agree"}, "in_rev-vdW-DF2": {"bonded": "C to 3 Al; C to 2 Al", "bonds_to_the_slab_Å": {"C1–Al(s)": [2.0, 2.04, 2.1], "C2–Al(s)": [2.08, 2.17]}, "own_bonds_Å": {"C1–C2": 1.41, "C2–H3": 1.11}, "bader_charge_e": -2.52, "bader_charges_e": {"C1": -1.64, "C2": -0.9, "H3": 0.03}, "work_function_eV": {"clean": 4.06, "with_it": 4.11}, "largest_move_of_a_slab_atom_Å": 0.84, "wavenumbers_cm-1": "273 338 382 407 496 661 1062 1161 2888", "poses_and_their_eV_above_it_on_the_structures_mesh": [["C to 3 Al; C to 2 Al", 0.0], ["C to 3 Al and 1 Cu; C to 2 Al", 0.07], ["C to 2 Al; C to 1 Al", 0.14], ["C to 2 Al and 1 Cu (×2)", 0.24]], "structure_Å": "C1 0.00 0.00 1.22; C2 1.27 0.44 1.64; H3 1.81 -0.06 2.47; Al(s) 1.40 -0.84 -0.10; Al(s) -1.27 -1.44 0.51; Al(s) -0.87 1.35 0.04; Al(s) 2.18 1.90 0.48"}, "doubts": ["Some of these results are doubtful; see the notes after them."], "notes_on_the_results": {"doubts": ["It moves distant atoms of the slab by up to 0.54 Å, so its energy may include a change of the face itself."]}, "run_times": ["a search for a fragment's poses with the learned potential PET-MAD (91 atoms): 115 s on 16 vCPUs (AMD EPYC).", "relaxations with a learned potential, and not DFT (91 atoms): 12 s on one shared H100.", "rev-vdW-DF2 relaxation of a slab, 6 runs (88 to 91 atoms): 45 to 172 s each on 16 vCPUs (AMD EPYC).", "rev-vdW-DF2 single point on a slab, with a search for lower electronic states, 4 runs (88 to 91 atoms): 23 to 221 s each on 16 vCPUs (AMD EPYC).", "r²SCAN+rVV10 single point on a slab, with a search for lower electronic states, 2 runs (88 to 91 atoms): 96 to 108 s each on 16 vCPUs (AMD EPYC).", "optB88-vdW single point on a slab, with a search for lower electronic states, 2 runs (88 to 91 atoms): 29 to 37 s each on 16 vCPUs (AMD EPYC).", "RPBE single point on a slab, with a search for lower electronic states, 2 runs (88 to 91 atoms): 28 to 32 s each on 16 vCPUs (AMD EPYC).", "rev-vdW-DF2 force constants of an adsorbate by finite differences in the DFT code (91 atoms): 337 s on 16 vCPUs (AMD EPYC)."]}